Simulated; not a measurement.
{"formula": "GaAl3O6", "space_group": "P-1", "property": "core-level shift in X-ray photoemission", "of": {"line": "Ga 2p", "reference": "gallium, in space group 64"}, "method": {"name": "r²SCAN without spin–orbit coupling, with a core electron taken out of one atom in a supercell of 80 atoms, and the valence electrons relaxed (ΔSCF). Our own script subtracts the reference crystal's result", "program": "VASP 6.6.1, with our DFT code and pydefect 0.10.1 for a charged supercell's images", "known_error": "In our tests on 16 lines of oxides with a gap, 11 shifts were 0.4 to 1.5 eV above the measured ones, by 1.1 on average, and the others, which were Ti's and those of the narrow-gap Bi₂O₂Se, were up to 0.8 below them."}, "notes": ["The hole leaves the supercell charged. The screening part includes a correction of +0.71 eV for its periodic images, with the electrons' permittivity of 3.1 to 3.2 that our DFT code gives in r²SCAN.", "Counted from the valence band's top, as the known error's measurements of such crystals are too, a shift tells as much of that top as of the atom's charge. Counted from the Fermi level, as most spectra are, the line would lie higher by up to that top's real distance from the conduction band. The top is r²SCAN's, whose error differs between kinds of state, so a small shift between two crystals with unlike tops may be the functional's.", "A positive shift is a higher binding energy than the reference's. The initial-state part is from the level's depth in the ground state, and the screening part is positive where the hole is screened less well than in the reference. Satellites, vibrations and surfaces are left out.", "The level's depth is from the crystal's own cell, and the screening part from two runs of the supercell with the same settings, with the hole and without. There the hole's atom is a species of its own, and the others may have softer PAW files.", "The reference was calculated at its measured structure.", "The remaining notes are on the crystal's structure and ground state.", "The gap in r²SCAN is typically 20 to 30% too narrow, by our tests."], "values": {"binding_energy_from_the_valence_band_top_eV": 1115.75, "binding_energy_shift_eV": -0.65, "initial_state_part_eV": -3.05, "screening_part_eV": 2.4, "counted_from": "the valence band's top", "reference_counted_from": "the Fermi level"}, "structure": {"cell": {"a": 5.67, "b": 5.864, "c": 6.13, "alpha": 76.17, "beta": 76.28, "gamma": 89.99}, "sites": [["Ga", "2i", 0.2041, 0.2051, 0.181], ["Al", "2i", 0.2035, 0.7043, 0.1822], ["Al", "2i", 0.3173, 0.0799, 0.6822], ["Al", "2i", 0.3179, 0.579, 0.6813], ["O", "2i", 0.1093, 0.3299, 0.6803], ["O", "2i", 0.1165, 0.8329, 0.6678], ["O", "2i", 0.2577, 0.5078, 0.003], ["O", "2i", 0.2586, 0.9907, 0.0034], ["O", "2i", 0.433, 0.6613, 0.3453], ["O", "2i", 0.4389, 0.1643, 0.3518]], "relaxed_in": "r²SCAN", "starting_structure": "an ordered model of a disordered alloy, made by putting other elements into a structure from the Materials Project or the Crystallography Open Database and relaxing it with the learned potential PET-OMat"}, "ground_state": {"method": "r²SCAN", "program": "our DFT code", "energy_above_hull_meV_per_atom": 12, "magnetic_order": "none"}, "run_times": {"this_property": ["Our DFT code, r²SCAN DFPT permittivity and Born charges with their ground state (20 atoms, 48 k-points, further k-points of its own for the field's response): 11 s on 16 vCPUs (AMD EPYC).", "pydefect, image-charge correction: 2 s on 4 vCPUs (Intel Xeon).", "Its runs, timed or not, include those on its reference."]}}